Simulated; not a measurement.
{"series": "Core levels after adsorption of butyl compounds, BuX, on hydroxylated monoclinic HfO₂(-111), with 2.3 terminal OH and 2.3 bridging OH per nm²", "what_changes": "the head group X", "about": "These values are gathered from the members' own records, and the series may have further members that aren't given here. A pair of members is compared in the methods that have both. The methods disagree on it if two put it in opposite orders, each by more than any stated margin, and it's otherwise too close to tell if one is within that margin. Signs are counted likewise. A percentage is null where the mean size is within the margin. Agreement between methods doesn't show that they're right.", "quantities": [{"quantity": "shift of the named atom's line from the free molecule's, in eV", "methods_and_checks": ["Plane-wave PAW DFT in VASP 6.6.1, as the difference of total energies with and without a core hole, corrected on a surface for the hole's periodic images. Each functional takes the same structure, which r²SCAN+rVV10 in our DFT code relaxed, mostly from a learned potential's proposal. Each element's binding energies are tied to one measured line, so the functionals' agreement on their size shows little, and it's their changes between members that test them. The runs have a frozen core, and on our test molecules r²SCAN's 2p shifts of Al, Si, P and S were on average 6 to 7% larger than all-electron PySCF's, by up to 0.6 eV, and some metals' were off by as large a share or more. A small shift whose initial- and final-state parts nearly cancel can be off by a larger one. A member with unlike atoms of an element gives the sort that its note names. Unless the quantity names an element, that atom can be of another element from one member to the next, as the one that binds comes first. Outside metals each face has its own zero, its vacuum level, so a change of binding energy between faces includes that of their potentials, and spectra wouldn't show it as it stands. Members can differ in their site and coverage, and their own records have the known errors."], "members": [{"member": "BuNH2", "note": "1s of N in BuNH2, bonded to 2 H and C, and to Hf of the surface; counted from free BuNH2's N bonded to 2 H and C; its sort is unchecked against measurements", "r²SCAN": -0.2, "HSE06": -0.18, "PBEsol": -0.25}, {"member": "BuOH", "note": "1s of O in BuOH, bonded to H and C, and to Hf of the surface; counted from free BuOH's O bonded to H and C; its sort is unchecked against measurements", "r²SCAN": -0.71, "HSE06": -0.7, "PBEsol": -0.77}, {"member": "BuSH", "note": "2p3/2 of S in BuSH, bonded to H and C, and to Hf of the surface; counted from free BuSH's S bonded to H and C; its sort is unchecked against measurements", "r²SCAN": -0.81, "HSE06": -0.77, "PBEsol": -0.87}, {"member": "BuPO3H2", "note": "2p3/2 of P in BuPO3H2, bonded to 3 O and C; counted from free BuPO3H2's P bonded to 3 O and C; its sort is unchecked against measurements", "r²SCAN": -0.72, "HSE06": -0.72, "PBEsol": -0.79}], "agreement": {"margin": 0.1, "all methods": {"on_each_member's_sign": {"agree": 4, "disagree": 0}, "on_each_pair's_order": {"agree": 3, "disagree": 0, "too_close_to_tell": 3}}, "HSE06 against r²SCAN": {"on_each_member's_sign": {"agree": 4, "disagree": 0}, "on_each_pair's_order": {"agree": 3, "disagree": 0, "too_close_to_tell": 3}, "mean_difference": 0.0175, "mean_absolute_difference_as_percent_of_the_mean_size": 2.9, "mean_absolute_difference_in_changes_between_members_as_percent_of_their_mean_size": 7.1}, "PBEsol against r²SCAN": {"on_each_member's_sign": {"agree": 4, "disagree": 0}, "on_each_pair's_order": {"agree": 3, "disagree": 0, "too_close_to_tell": 3}, "mean_difference": -0.06, "mean_absolute_difference_as_percent_of_the_mean_size": 9.8, "mean_absolute_difference_in_changes_between_members_as_percent_of_their_mean_size": 3.3}}}, {"quantity": "C 1s binding energy from the clean face's vacuum level, in eV", "methods_and_checks": ["Plane-wave PAW DFT in VASP 6.6.1, as the difference of total energies with and without a core hole, corrected on a surface for the hole's periodic images. Each functional takes the same structure, which r²SCAN+rVV10 in our DFT code relaxed, mostly from a learned potential's proposal. Each element's binding energies are tied to one measured line, so the functionals' agreement on their size shows little, and it's their changes between members that test them. The runs have a frozen core, and on our test molecules r²SCAN's 2p shifts of Al, Si, P and S were on average 6 to 7% larger than all-electron PySCF's, by up to 0.6 eV, and some metals' were off by as large a share or more. A small shift whose initial- and final-state parts nearly cancel can be off by a larger one. A member with unlike atoms of an element gives the sort that its note names. Unless the quantity names an element, that atom can be of another element from one member to the next, as the one that binds comes first. Outside metals each face has its own zero, its vacuum level, so a change of binding energy between faces includes that of their potentials, and spectra wouldn't show it as it stands. Members can differ in their site and coverage, and their own records have the known errors."], "members": [{"member": "BuNH2", "note": "1s of C in BuNH2, bonded to 2 H, N and C; its sort is unchecked against measurements", "r²SCAN": 291.04, "HSE06": 291.1, "PBEsol": 291.01}, {"member": "BuOH", "note": "1s of C in BuOH, bonded to 2 H, O and C; its sort is unchecked against measurements", "r²SCAN": 291.82, "HSE06": 291.89, "PBEsol": 291.76}, {"member": "BuSH", "note": "1s of C in BuSH, bonded to 2 H, C and S; its sort is unchecked against measurements", "r²SCAN": 290.51, "HSE06": 290.57, "PBEsol": 290.48}, {"member": "BuPO3H2", "note": "1s of C in BuPO3H2, bonded to 2 H, C and P; its sort is unchecked against measurements", "r²SCAN": 290.2, "HSE06": 290.28, "PBEsol": 290.22}], "agreement": {"margin": 0.1, "all methods": {"on_each_member's_sign": {"agree": 4, "disagree": 0}, "on_each_pair's_order": {"agree": 6, "disagree": 0}}, "HSE06 against r²SCAN": {"on_each_member's_sign": {"agree": 4, "disagree": 0}, "on_each_pair's_order": {"agree": 6, "disagree": 0}, "mean_difference": 0.0675, "mean_absolute_difference_as_percent_of_the_mean_size": 0.0, "mean_absolute_difference_in_changes_between_members_as_percent_of_their_mean_size": 1.3}, "PBEsol against r²SCAN": {"on_each_member's_sign": {"agree": 4, "disagree": 0}, "on_each_pair's_order": {"agree": 6, "disagree": 0}, "mean_difference": -0.025, "mean_absolute_difference_as_percent_of_the_mean_size": 0.0, "mean_absolute_difference_in_changes_between_members_as_percent_of_their_mean_size": 4.5}}}, {"quantity": "shift from the substrate's own line, of a surface atom that the species has changed, in eV", "methods_and_checks": ["Plane-wave PAW DFT in VASP 6.6.1, as the difference of total energies with and without a core hole, corrected on a surface for the hole's periodic images. Each functional takes the same structure, which r²SCAN+rVV10 in our DFT code relaxed, mostly from a learned potential's proposal. Each element's binding energies are tied to one measured line, so the functionals' agreement on their size shows little, and it's their changes between members that test them. The runs have a frozen core, and on our test molecules r²SCAN's 2p shifts of Al, Si, P and S were on average 6 to 7% larger than all-electron PySCF's, by up to 0.6 eV, and some metals' were off by as large a share or more. A small shift whose initial- and final-state parts nearly cancel can be off by a larger one. A member with unlike atoms of an element gives the sort that its note names. Unless the quantity names an element, that atom can be of another element from one member to the next, as the one that binds comes first. Outside metals each face has its own zero, its vacuum level, so a change of binding energy between faces includes that of their potentials, and spectra wouldn't show it as it stands. Members can differ in their site and coverage, and their own records have the known errors."], "members": [{"member": "BuNH2", "note": "4f7/2 of surface Hf bonded to 6 O, and to N of the species; its sort is unchecked against measurements", "r²SCAN": 0.07, "HSE06": 0.08, "PBEsol": 0.06}, {"member": "BuOH", "note": "4f7/2 of surface Hf bonded to 6 O, and to O of the species; its sort is unchecked against measurements", "r²SCAN": 0.15, "HSE06": 0.17, "PBEsol": 0.14}, {"member": "BuSH", "note": "4f7/2 of surface Hf bonded to 6 O, and to S of the species; its sort is unchecked against measurements", "r²SCAN": 0.07, "HSE06": 0.09, "PBEsol": 0.06}, {"member": "BuPO3H2", "note": "4f7/2 of surface Hf bonded to 6 O, and to O of the species; its sort is unchecked against measurements", "r²SCAN": 0.12, "HSE06": 0.13, "PBEsol": 0.1}], "agreement": {"margin": 0.1, "all methods": {"on_each_member's_sign": {"agree": 1, "disagree": 0, "too_close_to_tell": 3}, "on_each_pair's_order": {"agree": 0, "disagree": 0, "too_close_to_tell": 6}}, "HSE06 against r²SCAN": {"on_each_member's_sign": {"agree": 2, "disagree": 0, "too_close_to_tell": 2}, "on_each_pair's_order": {"agree": 0, "disagree": 0, "too_close_to_tell": 6}, "mean_difference": 0.015, "mean_absolute_difference_as_percent_of_the_mean_size": 14.6, "mean_absolute_difference_in_changes_between_members_as_percent_of_their_mean_size": null}, "PBEsol against r²SCAN": {"on_each_member's_sign": {"agree": 1, "disagree": 0, "too_close_to_tell": 3}, "on_each_pair's_order": {"agree": 0, "disagree": 0, "too_close_to_tell": 6}, "mean_difference": -0.0125, "mean_absolute_difference_as_percent_of_the_mean_size": 12.2, "mean_absolute_difference_in_changes_between_members_as_percent_of_their_mean_size": null}}}, {"quantity": "O 1s binding energy from the clean face's vacuum level, in eV", "methods_and_checks": ["Plane-wave PAW DFT in VASP 6.6.1, as the difference of total energies with and without a core hole, corrected on a surface for the hole's periodic images. Each functional takes the same structure, which r²SCAN+rVV10 in our DFT code relaxed, mostly from a learned potential's proposal. Each element's binding energies are tied to one measured line, so the functionals' agreement on their size shows little, and it's their changes between members that test them. The runs have a frozen core, and on our test molecules r²SCAN's 2p shifts of Al, Si, P and S were on average 6 to 7% larger than all-electron PySCF's, by up to 0.6 eV, and some metals' were off by as large a share or more. A small shift whose initial- and final-state parts nearly cancel can be off by a larger one. A member with unlike atoms of an element gives the sort that its note names. Unless the quantity names an element, that atom can be of another element from one member to the next, as the one that binds comes first. Outside metals each face has its own zero, its vacuum level, so a change of binding energy between faces includes that of their potentials, and spectra wouldn't show it as it stands. Members can differ in their site and coverage, and their own records have the known errors."], "members": [{"member": "BuOH", "note": "1s of O in BuOH, bonded to H and C, and to Hf of the surface; its sort is unchecked against measurements", "r²SCAN": 537.94, "HSE06": 537.94, "PBEsol": 537.94}, {"member": "BuPO3H2", "note": "1s of O in BuPO3H2, bonded to P, and to Hf of the surface; its sort is unchecked against measurements", "r²SCAN": 536.43, "HSE06": 536.41, "PBEsol": 536.46}], "agreement": {"margin": 0.1, "all methods": {"on_each_member's_sign": {"agree": 2, "disagree": 0}, "on_each_pair's_order": {"agree": 1, "disagree": 0}}, "HSE06 against r²SCAN": {"on_each_member's_sign": {"agree": 2, "disagree": 0}, "on_each_pair's_order": {"agree": 1, "disagree": 0}, "mean_difference": -0.01, "mean_absolute_difference_as_percent_of_the_mean_size": 0.0, "mean_absolute_difference_in_changes_between_members_as_percent_of_their_mean_size": 1.3}, "PBEsol against r²SCAN": {"on_each_member's_sign": {"agree": 2, "disagree": 0}, "on_each_pair's_order": {"agree": 1, "disagree": 0}, "mean_difference": 0.015, "mean_absolute_difference_as_percent_of_the_mean_size": 0.0, "mean_absolute_difference_in_changes_between_members_as_percent_of_their_mean_size": 2.0}}}]}